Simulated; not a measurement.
{"formula": "Ba3ZrTi2O9", "space_group": "P-3m1", "property": "Seebeck coefficient against doping and temperature", "of": {"carriers": "holes"}, "method": {"name": "Boltzmann equation at a constant relaxation time, on HSE06's bands with spin–orbit coupling, as our own script fitted them to its levels and r²SCAN's", "program": "The DFT code and BoltzTraP2 26.3.1", "known_error": "In our only tests with gaps over 1 eV in r²SCAN, on three oxides and TiCoSb, whose gaps reach 2.2 eV, it fell short of all 14 measured coefficients, typically by a third."}, "notes": ["BoltzTraP2 interpolated the bands from 220 k-points that symmetry leaves distinct, and misses further points near the edges by about 2 meV.", "Each mass is that of one parabolic band with as many holes and the same conductivity or Seebeck coefficient.", "The values without an axis are for grains of all orientations side by side.", "While one sign of carrier conducts, the coefficient depends on how the relaxation time changes with energy, and not on its length. The second set of values has scattering in proportion to the density of states, which in doped crystals missed measurements by more, nearly always falling short, and sometimes had the wrong sign.", "Doping only moves the Fermi level in the static crystal's bands, which is crude at 10²¹ per cm³. Phonon drag and polarons are left out, and whether the crystal can be so doped or so heated isn't calculated.", "The remaining notes are on the crystal's structure and ground state.", "The gap in r²SCAN is typically 20 to 30% too narrow, by our tests."], "caution": "Some of these results are doubtful; see the notes after them.", "values": {"net_doping_per_cm3": [1e+18, 1e+19, 1e+20, 1e+21], "seebeck_coefficient_microvolt_per_K": {"300 K": [736, 538, 342, 159], "600 K": [809, 611, 413, 216], "900 K": [845, 647, 449, 251]}, "seebeck_coefficient_with_scattering_by_density_of_states_microvolt_per_K": {"300 K": [663, 466, 276, 128], "600 K": [774, 576, 379, 192], "900 K": [819, 621, 423, 228]}, "seebeck_coefficient_by_axis_microvolt_per_K": {"a": {"300 K": [738, 540, 344, 161], "600 K": [813, 615, 417, 221], "900 K": [851, 652, 454, 257]}, "c": {"300 K": [733, 535, 339, 156], "600 K": [800, 602, 404, 206], "900 K": [833, 634, 436, 238]}}, "conductivity_over_relaxation_time_1e18_per_ohm_m_s": {"300 K": [0.015, 0.15, 1.4, 14], "600 K": [0.013, 0.13, 1.3, 13], "900 K": [0.012, 0.12, 1.2, 12]}, "conductivity_over_relaxation_time_by_axis_1e18_per_ohm_m_s": {"a": {"300 K": [0.015, 0.15, 1.5, 14], "600 K": [0.014, 0.14, 1.4, 14], "900 K": [0.013, 0.13, 1.3, 13]}, "c": {"300 K": [0.014, 0.14, 1.4, 13], "600 K": [0.012, 0.12, 1.2, 12], "900 K": [0.011, 0.11, 1.1, 10]}}, "fermi_level_below_the_valence_band_top_eV": {"300 K": [-0.15, -0.09, -0.03, 0.05], "600 K": [-0.36, -0.24, -0.12, 0.01], "900 K": [-0.59, -0.41, -0.23, -0.04]}, "conductivity_mass_in_electron_masses": {"300 K": [1.9, 1.9, 1.9, 2.0], "600 K": [2.1, 2.1, 2.1, 2.2], "900 K": [2.3, 2.3, 2.3, 2.4]}, "seebeck_mass_in_electron_masses": {"300 K": [6.6, 6.6, 6.6, 6.7], "600 K": [5.8, 5.8, 5.7, 5.5], "900 K": [5.1, 5.1, 5.1, 4.9]}, "highest_power_factor_over_relaxation_time_1e10_W_per_m_K2_s": {"300 K": 36, "600 K": 61, "900 K": 74}, "doping_at_that_power_factor_per_cm3": {"300 K": 1e+21, "600 K": 1e+21, "900 K": 1e+21}, "seebeck_coefficient_at_that_power_factor_microvolt_per_K": {"300 K": 159, "600 K": 216, "900 K": 251}, "gap_of_these_bands_eV": 3.59}, "structure": {"cell": {"a": 5.742, "c": 7.042}, "sites": [["Ba", "1a", 0, 0, 0], ["Ba", "2d", "1/3", "2/3", 0.3275], ["Zr", "1b", 0, 0, 0.5], ["Ti", "2d", "1/3", "2/3", 0.8375], ["O", "3e", 0.5, 0, 0], ["O", "6i", 0.1719, 0.8281, 0.674]], "relaxed_in": "r²SCAN", "starting_structure": "a calculated one from the Alexandria database"}, "ground_state": {"method": "r²SCAN", "program": "dft", "energy_above_hull_meV_per_atom": 6, "magnetic_order": "none"}, "notes_on_the_results": {"notes": ["The bands are r²SCAN's, corrected by a fit to HSE06's own levels at 37 k-points. Near the edges the fit misses a point that is left out of it by about 2 meV, on average.", "The bands have a gap of 3.59 eV, against a gap of 2.53 eV in r²SCAN with spin–orbit coupling.", "Within 0.3 eV of their top, the valence bands have maxima at A (one valley, shared by 2 bands), at A (one valley, 0.02 eV lower), at Γ (one valley, shared by 2 bands, 0.12 eV lower), at Γ (one valley, 0.26 eV lower) and further off at other points. Valleys with a barrier of under 15 meV between them count as one.", "The highest power factor is sought among the dopings of 10¹⁷ to 10²¹ per cm³ that give the coefficient the carriers' own sign, and leave the Fermi level within 0.5 eV of the gap. At 300, 600 and 900 K it is still rising at one of those limits."]}, "run_times": {"this_property": ["r²SCAN+SOC single point with band energies, 7 runs (15 atoms, 4×4×4 k-mesh): from 6 s (bands at 1 k-point) to 27 s (bands at 93 k-points) on 16 vCPUs (AMD EPYC), summing to 1.8 min.", "Gaussian-process model of a hybrid's correction to the bands, 3 runs: 1 to 2 s each on 4 vCPUs (AMD EPYC), summing to 5 s.", "HSE06+SOC single point with band energies, 2 runs (15 atoms, 18 k-points, light settings): 1.8 min (bands at 13 k-points) and 2.4 min (bands at 18 k-points) on 16 vCPUs (AMD EPYC).", "BoltzTraP2, band interpolation and Boltzmann transport (15 atoms, 15 bands, 220 irreducible k-points): 7 s on 4 vCPUs (AMD EPYC).", "BoltzTraP2, band interpolation and search for valleys (15 atoms, 15 bands, 220 irreducible k-points): 4 s on 4 vCPUs (AMD EPYC).", "Together these used 97 vCPU-minutes."]}}